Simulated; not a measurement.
{"formula": "NaIn2PaTe4", "space_group": "P2/m", "property": "orbital make-up of the electronic states", "method": {"name": "r²SCAN+rVV10, with Löwdin's projections of the states", "program": "our DFT code", "known_error": "In our tests on 61 crystals, our DFT code and VASP agreed within 0.05 eV on a centre and 1 point on a share nine times in ten, but another choice of orbitals often changes a share by 10 to 60% of itself, and typically moves a centre by 0.1 eV, or by 0.3 for an early metal's d and 0.7 for a metal's p."}, "notes": ["Our DFT code projects the states on free atoms' orbitals, made orthogonal by Löwdin's method, and our own script averages over energy, so counts and shares are approximate.", "A shell's centre is the mean energy of the middle 80% of its filled states, over all its element's atoms, and its marks are the means around their 10% and 90% points. Its count includes its share of the bonds, so a formally empty shell has one too.", "Energies are from the Fermi level, and states are counted down to −12 eV, or −17 for In 5s, In 5p, Pa 6d, Te 5s and Te 5p. A shell may have gaps between its marks, so its centre is a mean and needn't be a level. Weight in a distant band can pull a mark far out, and the centre too.", "In reality the 5f states of Pa are much changed by spin–orbit coupling and by correlation, which are left out, so their figures are only a rough guide.", "Densities of states are of both spins, and are converged to about 5%, except beside narrow peaks and in dips. Those at the Fermi level are averaged over about 0.1 eV, so beside a steep edge they take in its tail.", "The rest of the states lies in shells that aren't named, such as most elements' outer s, or in no orbital, as between the atoms. Most metals' empty p shells aren't projected on, so their neighbours' counts and shares take in part of that weight.", "The d shell of Pa is wide enough to take in part of the neighbours' states, so its weight in the filled states and at the Fermi level can be too high.", "These states are calculated without spin–orbit coupling, which would split In 5p and Te 5p.", "The remaining notes are on the crystal's structure and ground state.", "Few compounds of Pa have been made, so a missing competing phase is likelier than usual.", "A partly filled 5f shell has several states in r²SCAN, and a calculation can end in one that is up to 0.1 eV per atom above the lowest, with another gap and another ranking of the magnetic orders. In our tests, r²SCAN's volumes for metals with moments on uranium, plutonium or americium ran from 6% too small to 15% too large.", "The ground state's moments on protactinium are the spins alone, without the orbital moments that spin–orbit coupling brings. The real moments on protactinium, and their order, may be quite different, and in many such metals they vanish.", "DFT can miss strong correlation in the 5f bands of protactinium, so the real states at the Fermi level may be quite different.", "r²SCAN+rVV10 can give a metal moments that are too large, or that the real one lacks, and can choose the wrong order."], "caution": "The crystal's structure or ground state is in some doubt; see the notes after the results.", "structure": {"cell": {"a": 7.823, "b": 4.311, "c": 8.078, "beta": 107}, "sites": [["Na", "1a", 0, 0, 0], ["In", "1f", 0, 0.5, 0.5], ["In", "1g", 0.5, 0, 0.5], ["Pa", "1e", 0.5, 0.5, 0], ["Te", "2m", 0.2689, 0, 0.7658], ["Te", "2n", 0.2721, 0.5, 0.2465]], "relaxed_in": "r²SCAN+rVV10", "starting_structure": "a calculated one from the Alexandria database"}, "values": {"filled_shells": {"In 5s": {"electrons_per_atom": 1.7, "centre_eV": -3.85, "lower_mark_eV": -6.5, "upper_mark_eV": -0.5}, "In 5p": {"electrons_per_atom": 1.3, "centre_eV": null, "lower_mark_eV": null, "upper_mark_eV": -2.0}, "Pa 6d": {"electrons_per_atom": 2.8, "centre_eV": null, "lower_mark_eV": null, "upper_mark_eV": -0.7}, "Pa 5f": {"electrons_per_atom": 1.8, "centre_eV": -1.03, "lower_mark_eV": -3.0, "upper_mark_eV": -0.1}, "Te 5s": {"electrons_per_atom": 1.7, "centre_eV": -11.13, "lower_mark_eV": -11.7, "upper_mark_eV": -9.2}, "Te 5p": {"electrons_per_atom": 4.4, "centre_eV": -2.67, "lower_mark_eV": -4.7, "upper_mark_eV": -1.3}}, "states_at_the_fermi_level_per_eV_per_atom": 0.43, "mean_states_per_eV_per_atom_in_ranges_from_the_fermi_level": {"−1.5 to 0 eV": 0.42, "−0.3 to 0 eV": 0.52, "0 to 0.3 eV": 0.31, "0 to 1.5 eV": 1.09}, "shares_at_the_fermi_level_percent": {"Pa 5f": 30, "In 5s": 25, "Te 5p": 24, "Pa 6d": 15, "Te 5s": 2, "In 5p": 1, "the rest": 3}, "states_at_the_fermi_level_per_eV_per_atom_of_its_element": {"In 5s": 0.44, "In 5p": 0.024, "Pa 6d": 0.53, "Pa 5f": 1.05, "Te 5s": 0.014, "Te 5p": 0.2}}, "ground_state": {"method": "r²SCAN+rVV10", "program": "our DFT code", "energy_above_hull_meV_per_atom": 90, "magnetic_order": "antiferromagnetic", "kind_of_order_is_decided_in_this_method": false}, "notes_on_the_results": {"notes": ["Part of In 5p lies far down, among the s bands, which pull its lower mark down to −11.2 eV, and can pull its centre too, which comes out at −4.64 eV, so neither is given as a value.", "Part of Pa 6d lies far down, among the s bands, which pull its lower mark down to −10.6 eV, and can pull its centre too, which comes out at −3.57 eV, so neither is given as a value.", "Within 1.5 eV of the Fermi level the density of states, per eV and atom and averaged over about 0.1 eV, is highest (2.19) at +1.15 eV. It stays above half of that from +0.63 to +1.48 eV. Within 1.5 eV of the Fermi level it is lowest (0.14) at +0.40 eV.", "The remaining notes are on the crystal's structure and ground state.", "The magnetic order is undecided, since the lowest states are too close to rank with confidence."]}, "run_times": {"this_property": ["Our DFT code, r²SCAN+rVV10 single point with density of states (16 atoms, 120 k-points, 675-point k-mesh for the density of states, spin-polarised): 3.9 min on 16 vCPUs (Intel Xeon)."]}}